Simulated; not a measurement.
{"formula": "Ac2MgVO6", "space_group": "R-3", "property": "magnetic ordering temperature, exchange couplings and magnons", "method": {"name": "r²SCAN+U (U = 1 eV on V) fit to collinear orders' energies, with a classical Monte Carlo", "program": "The DFT code and UppASD 6.0.2", "known_error": "On oxides and fluorides with a U it was mostly too low, and came within a quarter of the measured ordering temperature for 7 of 9 in our first test but only 1 of 11 in a second, where it gave 0.1 to 2 times the measured one, and it was far too high for a ferromagnetic iodide."}, "notes": ["The couplings are from the energies of collinear orders, with the relaxed crystal held. 12 runs were made, in cells of up to 40 atoms. The k-meshes have 16 to 36 points.", "The Curie–Weiss temperature is much rougher than an ordering temperature, and can have the wrong sign where couplings compete.", "A coupling's neighbours are the number of such pairs that an atom of its first site has, on average.", "With the same couplings, quantum spins S would have mean-field and Curie–Weiss temperatures (S + 1)/S times as large as these classical ones.", "With a U the couplings and magnons may still be too strong. Classical spins order too low, which can hide that in the temperature.", "The values leave out spin–orbit coupling.", "The remaining notes are on the crystal's structure and ground state.", "r²SCAN+U can choose the wrong magnetic order, or give one to a crystal that really has none.", "A U can give moments to a compound with one d electron that really has none, as it does the metal SrVO₃, and VO₂, whose ions really pair."], "structure": {"cell": {"a": 5.641, "c": 13.565}, "sites": [["Mg", "3a", 0, 0, 0], ["Ac", "6c", 0, 0, 0.2503], ["V", "3b", 0, 0, 0.5], ["O", "18f", 0.0092, 0.4641, 0.247]], "relaxed_in": "r²SCAN+U (U = 1 eV on V)", "starting_structure": "a calculated one, made by putting other elements into a structure from the Materials Project or the Crystallography Open Database and relaxing it with the learned potential PET-OMat"}, "values": {"curie_temperature_K": 20, "mean_field_temperature_K": 26, "curie_weiss_temperature_K": 26, "model_keeps_the_order": true, "magnon_bandwidth_meV": 20, "spin_wave_stiffness_meV_Å2": 67, "exchange_stiffness_pJ_per_m": 0.22, "mean_spins_with_what_they_induce_μB": {"V": 1.0}, "chief_couplings": [{"pair": "V–V", "distance_Å": 5.57, "neighbours": 6, "J_meV": 0.82}, {"pair": "V–V", "distance_Å": 5.64, "neighbours": 6, "J_meV": 0.3}]}, "ground_state": {"method": "r²SCAN+U", "program": "dft", "energy_above_hull_meV_per_atom": 0, "magnetic_order": "ferromagnetic"}, "notes_on_the_results": {"notes": ["They are fitted to E = −Σ J e·e over pairs of unit vectors, so a positive J favours parallel spins. There are 3 couplings, out to 7.9 Å, which take in those of longer bonds. Of the couplings, 1 is too small to tell from none, and taken as none. The fit misses the energies by 0.02 meV per spin, where those energies span 5.0 meV per spin.", "All of one atom's couplings add up to: V +6.76 meV.", "In the model this order is stable against every small turn, so no spiral, canting or other order lies lower.", "The magnons are from linear spin-wave theory without anisotropy. Their stiffness is the geometric mean of three principal values that run from 55 to 100 meV Å²."]}, "run_times": {"this_property": ["r²SCAN+U single point, 10 runs (spin-polarised): from 13 s (20 atoms, 36 k-points) to 63 s (40 atoms, 16 k-points) on 16 vCPUs, summing to 6.2 min.", "r²SCAN+U single point, 2 runs (20 atoms, 32 k-points, spin-polarised): 35 to 43 s each on 4 vCPUs (Intel Xeon).", "UppASD, classical Heisenberg Monte Carlo temperature scan with the model's ground state and spin waves (1 spin and 6 couplings per cell, supercells of some thousands of spins): 19 s on 16 vCPUs (AMD EPYC).", "Together these used 1.8 vCPU-hours."]}}